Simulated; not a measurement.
{"formula": "MoZnSn4", "space_group": "I4/mcm", "property": "magnetic ground state among collinear orders", "method": {"name": "r²SCAN", "program": "dft", "known_error": "On metals with no moment on V to Ni or in an f shell in our tests, it told rightly whether a magnet has a net moment or is an antiferromagnet in 4 of 7, gave moments to 7 of 18 that have no magnetic order, and made weak magnets' moments several times too large. Its competing phases and elements may have used any of our builds. Put on one zero, their energies agreed within 0.13 meV per atom in nine of ten, but about one magnetic run in fifty ended in another state."}, "notes": ["The moments are spins alone, and a site's is that within a sphere whose radius is about 0.4 of its atom's shortest bond.", "The values with spin–orbit coupling rest on a further run, with no atom moved and the spins started along c. All the others leave it out.", "The polarisation is averaged over about 0.1 eV.", "r²SCAN puts grey tin, the reference for Sn, about 0.1 eV per atom too far below white tin, the metal (against the real difference in Mehl et al., arXiv:2010.07168). So a metal's formation energy can be about 0.1 eV too high for each Sn atom, as our fit to measured intermetallics also finds, with a wide scatter. That changes its energy above the hull only where elemental Sn is a competing phase."], "caution": "Some of these results are doubtful; see the notes after them.", "structure": {"cell": {"a": 7.035, "c": 10.738}, "sites": [["Mo", "4a", 0, 0, 0.25], ["Zn", "4c", 0, 0, 0], ["Sn", "16l", 0.1552, 0.6552, 0.1423]], "relaxed_in": "r²SCAN", "starting_structure": "a calculated one from the Alexandria database"}, "values": {"magnetic_order": "ferromagnetic", "kind_of_order_is_decided_in_this_method": false, "net_moment_μB_per_formula_unit": 0.38, "magnetisation_T": 0.033, "site_moments_μB": {"Mo": 0.25}, "spin_polarisation_at_fermi_level_percent": 1, "with_spin_orbit": {"sizes_of_spin_moments_μB": {"Mo": 0.31}, "net_spin_moment_μB_per_formula_unit": 0.46}, "without_it_on_the_same_k_points": {"sizes_of_spin_moments_μB": {"Mo": 0.34}, "net_spin_moment_μB_per_formula_unit": 0.51}, "list_of_orders": [{"order": "parallel spins", "energy_meV_per_magnetic_atom": 0}, {"order": "no moments", "energy_meV_per_magnetic_atom": 0.6}]}, "ground_state": {"method": "r²SCAN", "program": "dft", "energy_above_hull_meV_per_atom": 101}, "notes_on_the_results": {"notes": ["By their coarse meshes of k-points, the list's energies can be several meV off.", "The magnetic order is undecided, since the lowest states are too close to rank with confidence. One of them has no moments, and the values are for another. DFT often gives a metal weak moments that the real one lacks, so this one's may not be real.", "This is the lowest state found from eight collinear starts. The list's distances and energies, per Mo, are from rougher runs with fewer k-points, on the structure relaxed from parallel spins. With the full k-points, and relaxed only where that promised a gain, the best other state lies 1.8 meV per Mo higher.", "Its states at the Fermi level have no value with spin–orbit coupling, since the ground state and the further runs with it and without it don't all have the same net moment, which may or may not be the coupling's doing."]}}